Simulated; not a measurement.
{"material": "amorphous Ti₀.₈Si₀.₂O₂ on monolayer MoS₂", "family": "amorphous insulators on monolayer channels", "design": {"channel": "MoS2", "host": "Ti", "guest": "Si", "share": 0.2, "nitrogen": 0}, "what": "band alignment of amorphous Ti₀.₈Si₀.₂O₂ and monolayer MoS₂, as the mean of 16 stacks", "method": "A stack is periodic, with one perfect trigonal prismatic sheet of 12 formula units between the two faces of a film of the insulator. The film was melted and quenched alone by the learned potential PET-MAD, with every mass set to 25 u, and four hydrogens on each face, which extra anions balance (two H₂O in an oxide). Restraints kept it within 21 Å, the anions apart, and each hydrogen on an anion near its face. That potential, with D3's dispersion, laid the sheet on the film and set the stack's height. Then r²SCAN+rVV10 relaxed its atoms for up to about eight steps at Γ, and r²SCAN at one other k-point lined up the sheet and the film's middle by the potentials at their atoms. The insulator's edges are medians over 6 cells of the glass alone, which PET-MAD quenched and r²SCAN relaxed. They are from PBE0 with 1/ε∞ of exact exchange, in one snapshot of PET-MAD's zero-point and 300 K vibrations. The sheet is cut from the 2H crystal, as r²SCAN+rVV10 relaxes that. Its edges are the free sheet's in HSE06, each moved as spin–orbit coupling moves r²SCAN's. The code is our DFT code, but for the crystal, the spin–orbit shifts and the glass's ε∞, which are VASP's. VASP is version 6.6.1, in our patched build r9 for the channel, and our patched build r10 for the permittivity. Stacks and cells of the glass are tested by their structures, with limits of our own, and those that fail are left out of the means. A stack fails if its film flew apart in the melt, if its film is polarised, if it holds a molecule of N₂, or if it partly crystallised. A cell of the glass fails for either of the last two reasons, and also counts as partly crystallised if neighbouring cations' bond-order vectors q₆ overlap by over 0.5 on average. One with a bond between two anions is also run in r²SCAN on 2×2×2 k-points, and fails unless it has a gap of at least 0.5 eV there. Any that fail several tests are counted under only one. The method's own check against measurements was made without these tests. A film counts as polarised if its ions' formal charges, such as −2 for O, add up to a dipole of over 15 e Å, or if its potential varies by over 1 eV with depth. That potential is r²SCAN's at the atoms, less the bulk glass's, averaged over each of six layers 3 Å deep, and without the part that the two surfaces share in the median of this design's films. In 4 of the 6 cells of the glass that count, the conduction edge passes over a different number of empty levels in the snapshot than at rest, so its shift with the vibrations is partly a change of level. PET-MAD gives forces in two ways, as the gradient of its energy and by a quicker direct prediction, which needn't agree with it. The glass alone was quenched with the gradient. The stacks, and the glasses in the method's own check against measurements, were quenched with the direct forces. The optical permittivity is from r²SCAN in VASP.", "check_against_measurements": {"summary": "This method failed its check, against 20 barriers for holes by photoemission on MoS₂ and WS₂ of one or more layers. A change of insulator was 1.31 eV off (root mean square), where 0.5 was allowed and predicting no change gives 1.28. The values were 1.0 eV off, and the worst, one each of TiO₂ and ZnO, 2.5 eV. Three changes of channel on silica were 0.95 eV off, against 0.57. Six conduction edges by internal photoemission were from 0.4 eV too low to 1.4 eV too high. These figures are from before hydrogen was tethered to the anions in the melt. The channel's gap, which the barrier for electrons subtracts, is unchecked, as are the density, the permittivity and the bonds.", "properties": {}}, "caveats": ["A stack has a gap if r²SCAN gives it over 0.3 eV at its one k-point. The others are averaged in, and the mean is unsound if they are the majority.", "By our own rule, a cell is partly crystallised if its cations' strongest Bragg peak is over half a perfect crystal's. Glassy ones have 0.15 to 0.4 of it, and some lie between.", "The hybrid's gaps of these glasses can miss those of real films by about 2 eV either way. Silica's is 9.9 eV against a measured 8.9 (Afanas'ev and Stesmans, 2000).", "The quick quench leaves defects in some films, such as molecules of water, or silicon with under four anions."], "caution": "Some of these results are doubtful; see the notes after them.", "against_photoemission": "This very pair wasn't compared. In the check's TiO₂ on monolayer MoS₂, the barrier for holes is within 0.1 eV of one group's measured value. In the check's TiO₂ on multilayer MoS₂, the barrier for holes is 2.49 eV above one group's measured value. Those two groups' measurements conflict by about 2.5 eV, once the calculated change with thickness is allowed for. This design may miss by another amount.", "percent_of_stacks_with_a_gap": 100.0, "channel_gap_ev": 2.088, "values": {"electron_barrier_ev": 0.89, "hole_barrier_ev": 2.684, "insulator_gap_ev": 5.662, "density_g_cm3": 2.712, "optical_permittivity": 3.551}, "standard_errors_of_sampling": {"electron_barrier_ev": 0.091, "hole_barrier_ev": 0.103, "insulator_gap_ev": 0.099, "density_g_cm3": 0.032, "optical_permittivity": 0.052}, "standard_deviation_between_stacks_ev": 0.308, "with_the_glass_edges_from": {"r2scan": {"electron_barrier_ev": -0.058, "hole_barrier_ev": 1.632}, "hse06": {"electron_barrier_ev": 0.468, "hole_barrier_ev": 2.32}, "dielectric_dependent_pbe0_at_rest": {"electron_barrier_ev": 0.969, "hole_barrier_ev": 2.908}}, "tests_of_the_structures": {"stacks": {"calculated": 16, "passed": 16}, "cells_of_the_glass": {"calculated": 6, "passed": 6}}, "estimate_for_four_sheets": {"how": "No such stack was calculated. Four free sheets' edges are placed by the potentials at their outermost sheet's atoms, in the monolayer's line-up. They are from a 6×6 k-mesh, which can widen the gap by about 0.1 eV.", "electron_barrier_ev": 0.898, "hole_barrier_ev": 3.224, "channel_gap_ev": 1.541}, "definitions": "The barrier for holes is the channel's valence edge less the insulator's, and that for electrons is the insulator's conduction edge less the channel's. By our own rule, the glass's valence edge passes over one filled level for every 20 anions, which in oxides usually puts it 0.2 to 0.7 eV under the highest, and with nitrogen can put it further. Its conduction edge passes over up to as many empty levels that are spread over fewer than ten atoms.", "notes_on_the_results": {"caveats": ["The barriers rest on the dipoles of the film's faces, which the potential and the assumed amount of hydrogen set, and the standard errors leave that out. The potential feels no long-range field, and nothing keeps a film unpolarised. So a stack's barriers are for the film's middle, between faces whose own can differ by up to 1 eV in the stacks that count. An insulator that is grown on a sheet may meet it quite differently, and its screening of the sheet's gap isn't included."]}, "run_times": ["r²SCAN and HSE06 on the channel in our DFT code, 2 runs (3 to 12 atoms): 8 to 30 s each on 16 vCPUs (AMD EPYC, Intel Xeon).", "melt and quench of the film with PET-MAD, 16 runs (132 atoms): 990 to 1,675 s each on 4 vCPUs (AMD EPYC, Intel Xeon).", "relaxation of the sheet on the film with PET-MAD and D3, 16 runs (168 atoms): 290 to 605 s each on 4 vCPUs (AMD EPYC, Intel Xeon).", "r²SCAN+rVV10 relaxation of the stack in our DFT code, 16 runs (168 atoms): 79 to 251 s each on 16 vCPUs (AMD EPYC, Intel Xeon).", "melt, quench and vibrations of the glass with PET-MAD, on its energy's gradient, 6 runs (105 atoms): 3,309 to 5,382 s each on 4 vCPUs (AMD EPYC, Intel Xeon).", "r²SCAN relaxation of the glass in our DFT code, 6 runs (105 atoms): 160 to 700 s each on 16 vCPUs (AMD EPYC).", "levels of the glass in our DFT code, once with HSE06 and twice with dielectric-dependent PBE0, 6 runs (105 atoms): 289 to 649 s each on 16 vCPUs (AMD EPYC, Intel Xeon)."]}